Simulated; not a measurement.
{"material": "amorphous Si₅₂Al₄₈ oxynitride with 20% N", "family": "silicate glasses and oxynitrides", "design": {"base": "Si", "second": "Al", "second_percent": 48, "third": null, "third_percent": 0, "fourth": null, "fourth_percent": 0, "nitrogen": 20}, "nominal_atomic_percent": {"Al": 18.46, "N": 12.31, "O": 49.23, "Si": 20.0}, "method": "One cell of this glass, which learned potentials quenched from the melt and DFT then relaxed. One cell's values scatter about the glass's. Springs kept the hot anions from pairing. So fast a quench leaves more disorder than a real glass has, and the composition may really crystallise or unmix. VASP then calculated the cells in r²SCAN+rVV10 at one k-point, without spin. A cell counts as relaxed if no force is over 0.15 eV/Å. A learned potential proposes how the ions follow a strain or a field, and directions in which it slides are pinned. That can leave one cell's modulus a fifth too high. The moduli are Voigt's averages, an upper bound. Neighbours are counted within 1.32 times the cation's usual distance to its three nearest anions, and their means are over the cations. The mean bond length averages each kind of bond's median. The formation energy is from the elements' crystals and molecules, whose runs had their own cutoff and k-meshes, with no correction. The electrons' responses are plain r²SCAN's. The spectrum is of independent electrons on a finer mesh, with the empty bands raised by HSE06's shift. Tauc's line is fitted where α is 30,000 to 200,000 per cm, and no gap is given where it ends well below the cells' lowest transitions. The index is at 633 nm, from ε∞ in a finite field, with that spectrum's dispersion.", "check_against_measurements": {"summary": "Against measurements on dense films and bulk glasses of oxides and oxynitrides, this method's mean error, and its root-mean-square error in a change, were: density 1% low and 5% (45 cases); Young's modulus 18% low and 21% (29 cases); index 1% high and 3% (34 cases); dielectric constant κ 3% low and 37% (76 cases); Tauc gap 13% low and 23% (31 cases, and 1 with no value). Over amorphous materials of all sorts, they were 1% high and 2% for 50 bond lengths, and 1% high and 13% for 53 coordination numbers. No formation energy or thermal conductivity was compared.", "properties": {"density": {"bar": "met", "least_change_taken_as_resolved": "12%"}, "Young's modulus": {"bar": "missed, with an error in a change of 21% (23% among films), against a bar of 11% and 64% for predicting no change", "least_change_taken_as_resolved": "26%"}, "refractive index": {"bar": "missed, with an error in a change of 4.1% among films, against a bar of 3.5% and 19% for predicting no change", "least_change_taken_as_resolved": "7%"}, "dielectric constant κ": {"bar": "missed, with an error in a change of 37% (45% among films), against a bar of 15% and 90% for predicting no change", "least_change_taken_as_resolved": "57%"}, "Tauc gap": {"bar": "missed, with an error in a change of 23%, against a bar of 9% and 39% for predicting no change", "least_change_taken_as_resolved": "26%"}, "mean bond length": {"bar": "missed, with an error in a change of 2.7% among films, against a bar of 2% and 22% for predicting no change", "least_change_taken_as_resolved": "4%"}, "mean coordination number": {"bar": "missed, with an error in a change of 13% (15% among films), against a bar of 10% and 69% for predicting no change", "least_change_taken_as_resolved": "17%"}}}, "atoms_in_the_cell": {"Al": 18, "N": 12, "O": 49, "Si": 20}, "density_g_per_cm3": 2.756, "youngs_modulus_gpa": 121.986, "mean_coordination": 4.237, "mean_bond_length_angstrom": 1.747, "formation_energy_ev_per_atom": -2.626, "static_dielectric_constant": 6.767, "refractive_index": 1.66, "tauc_gap_ev": 5.761, "bulk_modulus_gpa": 88.243, "shear_modulus_gpa": 48.041, "electronic_dielectric_constant": 2.711, "hse06_gap_between_levels_at_gamma_ev": 4.692, "failures": [], "structure_from_the_learned_potential": {"cubic_cell_side_angstrom": 10.652, "positions_angstrom": {"Al": [[4.03, 9.667, 4.784], [1.576, 4.044, 0.932], [5.377, 7.805, 0.872], [2.079, 5.825, 7.491], [9.894, 3.15, 0.53], [3.254, 6.841, 5.087], [2.967, 3.003, 6.416], [6.186, 7.92, 5.865], [5.42, 3.073, 8.294], [8.207, 1.097, 1.764], [3.066, 6.761, 10.225], [10.565, 6.06, 10.154], [10.184, 0.964, 7.493], [9.389, 9.05, 2.433], [8.348, 2.722, 7.198], [7.456, 6.401, 3.159], [4.641, 4.576, 0.071], [7.308, 10.403, 7.314]], "N": [[10.087, 2.795, 7.774], [7.202, 7.967, 4.155], [1.106, 0.606, 3.796], [8.726, 5.062, 3.406], [3.221, 0.245, 5.8], [8.867, 7.233, 1.945], [4.874, 4.128, 1.93], [9.454, 9.209, 0.315], [5.84, 3.971, 6.719], [5.308, 9.286, 2.028], [10.558, 4.961, 1.075], [9.895, 1.686, 1.692]], "O": [[10.128, 2.741, 4.058], [2.55, 8.903, 4.028], [10.5, 4.842, 5.463], [3.7, 8.437, 10.595], [7.843, 0.872, 10.621], [5.556, 2.975, 10.194], [2.799, 4.952, 0.13], [6.165, 2.718, 4.001], [7.836, 10.172, 2.546], [3.317, 10.127, 8.366], [3.51, 6.158, 3.496], [4.479, 8.089, 5.457], [3.722, 5.753, 6.515], [10.06, 0.364, 9.121], [4.211, 0.256, 10.636], [8.474, 0.951, 6.823], [2.805, 10.351, 1.942], [4.735, 6.341, 0.132], [5.604, 10.626, 7.179], [5.812, 5.225, 4.312], [4.707, 1.359, 2.327], [6.117, 6.721, 7.105], [7.658, 8.967, 6.313], [0.534, 10.648, 6.481], [9.558, 7.236, 5.661], [6.947, 2.326, 1.568], [9.606, 9.291, 4.156], [2.078, 3.996, 7.668], [1.584, 9.911, 10.274], [4.029, 2.041, 7.666], [8.377, 3.492, 10.447], [3.916, 3.443, 5.035], [5.914, 6.587, 2.277], [0.365, 6.499, 3.459], [0.999, 7.387, 0.093], [0.414, 5.364, 8.614], [1.53, 2.915, 2.234], [0.577, 9.166, 2.055], [1.577, 6.673, 5.852], [9.014, 6.714, 9.861], [6.926, 8.096, 0.174], [7.105, 2.383, 8.538], [5.709, 10.168, 4.442], [8.207, 3.58, 5.698], [0.763, 3.199, 10.093], [1.545, 2.278, 5.844], [7.748, 9.715, 8.826], [2.625, 6.952, 8.609], [4.805, 4.78, 8.782]], "Si": [[6.47, 9.406, 3.254], [5.598, 2.692, 2.47], [9.89, 5.851, 2.411], [4.862, 5.484, 2.951], [4.062, 0.399, 7.259], [0.595, 3.708, 8.472], [1.745, 9.898, 3.04], [3.191, 9.842, 9.929], [8.797, 10.371, 9.799], [0.39, 1.978, 2.948], [0.153, 6.361, 5.08], [5.507, 3.748, 5.092], [8.432, 7.7, 0.298], [1.574, 0.723, 5.489], [9.325, 4.003, 4.654], [0.564, 8.939, 0.365], [5.175, 5.442, 7.294], [7.158, 2.463, 10.281], [4.353, 10.637, 1.592], [8.649, 8.449, 5.099]]}}, "structure_relaxed_by_dft": {"cubic_cell_side_angstrom": 10.641, "positions_angstrom": {"Al": [[4.038, 9.656, 4.774], [1.578, 4.033, 0.938], [5.367, 7.801, 0.864], [2.086, 5.832, 7.481], [9.887, 3.14, 0.521], [3.232, 6.869, 5.072], [2.977, 3.021, 6.387], [6.186, 7.916, 5.873], [5.413, 3.084, 8.288], [8.199, 1.086, 1.767], [3.056, 6.763, 10.22], [10.567, 6.054, 10.139], [10.17, 0.974, 7.484], [9.377, 9.025, 2.433], [8.333, 2.726, 7.195], [7.42, 6.349, 3.191], [4.621, 4.568, 0.071], [7.296, 10.396, 7.304]], "N": [[10.072, 2.801, 7.759], [7.195, 7.95, 4.162], [1.104, 0.589, 3.79], [8.721, 5.042, 3.403], [3.224, 0.251, 5.782], [8.849, 7.218, 1.944], [4.864, 4.121, 1.934], [9.444, 9.196, 0.308], [5.845, 3.987, 6.718], [5.297, 9.268, 2.039], [10.55, 4.953, 1.073], [9.893, 1.665, 1.673]], "O": [[10.11, 2.711, 4.051], [2.545, 8.863, 4.043], [10.493, 4.822, 5.447], [3.706, 8.44, 10.576], [7.829, 0.866, 10.612], [5.536, 2.977, 10.186], [2.782, 4.951, 0.124], [6.178, 2.718, 4.0], [7.831, 10.145, 2.541], [3.302, 10.155, 8.362], [3.509, 6.159, 3.495], [4.486, 8.084, 5.449], [3.719, 5.764, 6.498], [10.048, 0.365, 9.107], [4.204, 0.272, 10.64], [8.462, 0.957, 6.814], [2.802, 10.311, 1.951], [4.718, 6.333, 0.145], [5.594, 10.613, 7.17], [5.852, 5.236, 4.284], [4.684, 1.352, 2.357], [6.118, 6.727, 7.12], [7.659, 8.965, 6.308], [0.538, 0.007, 6.478], [9.546, 7.22, 5.666], [6.919, 2.299, 1.562], [9.599, 9.277, 4.153], [2.082, 3.996, 7.647], [1.584, 9.914, 10.275], [4.024, 2.057, 7.643], [8.358, 3.488, 10.454], [3.94, 3.468, 5.016], [5.909, 6.59, 2.268], [0.36, 6.495, 3.455], [1.012, 7.379, 0.091], [0.426, 5.365, 8.598], [1.536, 2.907, 2.24], [0.572, 9.141, 2.055], [1.569, 6.672, 5.848], [9.011, 6.697, 9.848], [6.916, 8.091, 0.165], [7.09, 2.379, 8.535], [5.719, 10.166, 4.445], [8.188, 3.567, 5.687], [0.77, 3.198, 10.078], [1.559, 2.291, 5.813], [7.734, 9.706, 8.813], [2.636, 6.956, 8.599], [4.788, 4.779, 8.775]], "Si": [[6.467, 9.385, 3.257], [5.58, 2.684, 2.477], [9.872, 5.841, 2.406], [4.856, 5.488, 2.938], [4.055, 0.413, 7.242], [0.6, 3.707, 8.454], [1.738, 9.861, 3.047], [3.19, 9.847, 9.921], [8.784, 10.359, 9.788], [0.391, 1.959, 2.938], [0.15, 6.346, 5.076], [5.537, 3.762, 5.087], [8.418, 7.682, 0.295], [1.576, 0.729, 5.477], [9.315, 3.979, 4.644], [0.562, 8.931, 0.361], [5.164, 5.45, 7.293], [7.138, 2.455, 10.28], [4.346, 10.62, 1.606], [8.643, 8.435, 5.097]]}}, "run_times": ["melt and quench on the learned potential PET-MAD-S 1.6 (with VASP's single points, to correct its pressure), 6 runs (96 to 99 atoms): 6,358 to 6,654 s each on 4 vCPUs (AMD EPYC).", "r²SCAN+rVV10 relaxation in VASP, 6 runs (96 to 99 atoms): 210 to 625 s each on 16 vCPUs (AMD EPYC, Intel Xeon).", "r²SCAN response to a field in VASP, 4 runs (96 to 99 atoms): 762 to 1,176 s each on 16 vCPUs (AMD EPYC).", "r²SCAN+rVV10 force constants in VASP, 4 runs (96 to 99 atoms): 325 to 838 s each on 16 vCPUs (AMD EPYC, Intel Xeon).", "r²SCAN+rVV10 elastic constants in VASP, 6 runs (96 to 99 atoms): 474 to 1,019 s each on 16 vCPUs (AMD EPYC, Intel Xeon).", "HSE06 levels in VASP, 4 runs (96 to 99 atoms): 83 to 252 s each on 16 vCPUs (AMD EPYC).", "r²SCAN optical spectrum in VASP, 4 runs (96 to 99 atoms): 350 to 772 s each on 16 vCPUs (AMD EPYC)."]}